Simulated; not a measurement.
{"formula": "Ta2Al", "space_group": "P4_2/mnm", "property": "relaxed structure and ground state", "method": {"name": "MS2", "program": "VASP 6.6.1", "in_general": "The crystal is relaxed with density functional theory in VASP, a plane-wave PAW code, using MS2, a meta-GGA functional, with spin. DFT starts from a learned potential's guess (PET-MAD or PET-OMat) where that lies near the starting structure, and from the starting structure too where the guess goes far. A few collinear magnetic orders are tried wherever a moment survives, and the relaxation keeps the starting symmetry unless such an order lowers it. All this is at 0 K, for perfectly ordered crystals, without zero-point energy, spin–orbit coupling, a Hubbard U or long-range dispersion forces. VASP gives the energies, forces and stresses, and our own optimiser moves the atoms and the cell, with the stress corrected for the finite cutoff. In our tests, runs on one structure settled in states up to 0.17 eV per atom apart, and volumes were up to 8% too small."}, "values": {"volume_Å3_per_atom": 16.65, "density_g_per_cm3": 12.93, "formation_energy_eV_per_atom": -0.245, "band_gap_eV": 0.0, "magnetic_order": "none"}, "structure": {"cell": {"a": 9.839, "c": 5.159}, "sites": [["Ta", "4f", 0.3975, 0.3975, 0], ["Ta", "8i", 0.1292, 0.4644, 0], ["Ta", "8j", 0.1816, 0.1816, 0.2519], ["Al", "2a", 0, 0, 0], ["Al", "8i", 0.0663, 0.7372, 0]], "relaxed_in": "MS2", "starting_structure": "a calculated one from the Materials Project", "before_relaxation": {"space_group": "P4_2/mnm", "cell": {"a": 9.905, "c": 5.195}, "sites": [["Ta", "4f", 0.398, 0.398, 0], ["Ta", "8i", 0.1292, 0.4642, 0], ["Ta", "8j", 0.1814, 0.1814, 0.2518], ["Al", "2a", 0, 0, 0], ["Al", "8i", 0.0664, 0.7376, 0]]}}, "notes_on_the_results": {"notes": ["Relaxed Ta₂Al: space group P4_2/mnm, 30 atoms in the primitive cell, 16.65 Å³ per atom, 12.93 g/cm³", "Neighbours: Ta1 has 9 Ta at 2.72 to 3.27 Å and 6 Al (2 at 2.95 and 4 at 3.04 Å). Ta2 has 10 Ta (2 at 2.64 to 2.72 and 8 at 3.11 to 3.18 Å) and 4 Al (2 at 2.76 and 2 at 2.81 Å). Ta3 has 9 Ta (2 at 2.56 to 2.60 and 7 at 3.11 to 3.27 Å) and 5 Al (3 at 2.84 and 2 at 2.88 Å). Al1 has 4 Al at 2.67 Å and 8 Ta (4 at 2.84 and 4 at 2.95 Å) [icosahedron]. Al2 has 2 Al at 2.67 and 2.73 Å and 10 Ta at 2.76 to 3.04 Å [icosahedron].", "Formation energy: −0.245 eV per atom, from bcc Ta (space group Im-3m) and fcc Al (space group Fm-3m).", "Magnetism: no moments. No lower state came from starting with parallel spins.", "Band gap (MS2): none, so it is a metal. The density of states at the Fermi level, averaged over about 0.1 eV, is 0.55 per eV per atom."]}, "run_times": {"this_calculation": ["The learned potential PET-MAD, first guess at the structure, which DFT may not use (30 atoms): 12 s on 4 vCPUs (Intel Xeon).", "VASP, MS2 single point, 2 runs (30 atoms, light settings): 16 min (12 k-points, spin-polarised) and 16 min (54 k-points) on 4 vCPUs (AMD EPYC).", "VASP, MS2 single point, 2 runs (30 atoms): 8.7 min (90 k-points) and 13 min (54 k-points, spin-polarised, light settings) on 16 vCPUs (AMD EPYC).", "The learned potential PET-OMat, finite-difference Hessian to precondition DFT's relaxation (30 atoms): 15 s on 4 vCPUs (AMD EPYC).", "VASP, MS2 relaxation (30 atoms, 54 k-points, 4 steps): 40 min on 16 vCPUs (AMD EPYC).", "VASP, MS2 single point with band energies (30 atoms, 90 k-points, bands at 54 k-points): 36 min on 16 vCPUs (AMD EPYC).", "Together these used 28 vCPU-hours."]}}